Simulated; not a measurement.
{"material": "amorphous SiO₂/largely crystalline HfO₂ with an oxide layer of 50% Ce and 50% Sn", "family": "dipole layers between amorphous silica and largely crystalline hafnia", "design": {"dopant": "Sn", "codopant": "Ce", "share": 50}, "added_cations_1e14_per_cm2": {"Ce": 3.63, "Sn": 3.63}, "method": "Learned potentials made this structure. NEP89 quenched the two films, and PET-MAD relaxed them, and then, with every mass set to 25 u, melted the middle of the stack at 5000 K, held it at 3200 K for 4.5 ps, cooled it to 1400 K in 9 ps and then to 100 K, and relaxed it. r²SCAN at 500 eV (PAW, Γ point, dipole correction) then relaxed it for up to 12 steps, towards 0.12 eV/Å. Atoms tagged 0 stayed where the potentials put them, and those tagged 2 moved as one body. The undoped stacks' and crystalline oxides' values were calculated beforehand in the DFT code, with the same PAW files. A threshold shift is the vacuum step of a blank, which is the same stack with a layer of HfO₂, less this stack's.", "check_against_measurements": "This method missed its check: for six elements, differences between mean shifts were 0.32 V off, where 0.25 was allowed and predicting no change gives 0.44. That supports a large change's direction, and not its size. The other quantities are unchecked. No measured shift was compared for Ce. No measured shift was compared for Sn.", "limits": "There is no silicon channel, gate metal or fixed charge, and the layer was put at the interface by hand. The potentials have no explicit long-range electrostatics. PET-MAD's energies favour large dipoles more than r²SCAN's do, so it probably exaggerates differences between layers. The slab's free faces can set its gap. The melt's height is fixed by an assumed volume for each oxide, which the added thickness mostly repeats.", "note": "This is one small glass. Its step scatters from glass to glass by 0.6 to 1.2 V, depending on the layer, so only the mean of many is a prediction. A state's shares are as the DFT code divides it among the atoms, and another division would give other shares.", "zero_of_the_shifts": "The blank only adds HfO₂ to HfO₂, which should shift nothing, yet its vacuum step lies 0.26 ± 0.05 V from that of the stack with no layer, for an unknown cause. So the zero of these shifts is unsure by about that much, and those from the blank were mostly more negative than the measured ones.", "threshold_shift_of_all_cells_V": {"mean": -0.331, "standard_error": 0.055, "cells": 119, "mean_from_the_stack_with_no_layer": -0.073}, "r2SCAN": {"vacuum_step_hafnia_less_silica_eV": -0.987, "slab_gap_eV": 1.057, "highest_filled_state_shares": {"O": 0.96, "Si": 0.0, "Hf": 0.04, "Ce": 0.0, "Sn": 0.0}, "lowest_empty_state_shares": {"O": 0.03, "Si": 0.0, "Hf": 0.0, "Ce": 0.97, "Sn": 0.0}, "threshold_shift_V": -0.428, "largest_force_left_eV_per_angstrom": 0.325, "dopants": {"Ce": {"effective_coordination_number": 5.01, "oxygen_bond_angstrom": 2.239, "share_of_its_oxygens_on_Si": 0.42, "share_of_its_oxygens_on_Hf": 0.42}, "Sn": {"effective_coordination_number": 4.66, "oxygen_bond_angstrom": 2.033, "share_of_its_oxygens_on_Si": 0.33, "share_of_its_oxygens_on_Hf": 0.4}}, "Si_O_Si_bridges": 42, "oxygens_on_one_Si": 12, "O_O_bonds": 0}, "structure_from_the_learned_potentials": {"cell_angstrom": [10.5, 10.5, 29.0], "elements": "O O O O O Si Si O Si Si Si O Si Si O O O Si O Si Si O O Si Si Si O O O O O Si O O O O O O O O Si O O O Si O O O O O O O O Si O O O Si Si O Si Si Si O Si O Si O O O O O Hf O O O Hf O Hf O O O O O O O Hf O O O Hf Hf O O O O Hf O O O O O O Hf Hf O Hf O Hf O O Hf O O Hf Hf O O Hf O Hf O Hf O Hf O Hf O O Hf O Hf O O Hf O O O O O O O Hf Hf Ce O O Ce Sn Ce O O Sn O O O O O Sn O O Sn O O O O O Ce", "tags": "101011000000111100101101001100010011001110100001010111001011010010110110211222221212112212212221212111111112222111222112211211122212121221211211111111111111111111111111", "positions_angstrom": [[1.683, 9.643, 11.295], [6.463, 9.793, 5.08], [6.582, 6.288, 16.004], [7.145, 3.904, 5.461], [4.022, 4.638, 12.68], [9.384, 0.809, 8.858], [5.062, 9.721, 5.918], [4.737, 3.018, 6.004], [2.286, 0.317, 5.998], [1.471, 7.931, 7.267], [6.609, 5.971, 8.353], [3.157, 4.156, 7.734], [1.371, 5.177, 14.106], [3.048, 5.516, 11.726], [1.33, 8.243, 8.884], [6.438, 0.974, 11.486], [5.326, 6.929, 7.979], [5.747, 4.28, 6.196], [4.731, 1.862, 15.854], [3.699, 2.698, 7.194], [0.682, 9.017, 10.178], [4.792, 2.878, 10.847], [3.79, 0.089, 5.362], [6.054, 2.534, 11.792], [8.681, 3.822, 6.029], [6.807, 9.943, 8.347], [10.288, 7.85, 10.933], [3.616, 7.043, 11.67], [4.597, 8.189, 5.808], [6.177, 4.528, 7.747], [0.676, 4.201, 8.373], [3.9, 1.934, 9.895], [8.748, 3.639, 7.649], [8.982, 10.395, 5.141], [4.929, 4.452, 15.374], [6.819, 5.822, 9.934], [1.889, 9.407, 6.709], [8.011, 6.479, 7.632], [9.771, 2.21, 9.576], [7.754, 0.711, 8.793], [2.177, 4.067, 9.052], [4.516, 2.015, 8.413], [7.193, 3.661, 11.481], [9.978, 0.842, 7.357], [9.97, 1.032, 5.741], [5.452, 10.163, 7.457], [8.366, 7.775, 5.318], [2.401, 2.582, 9.763], [2.732, 6.909, 7.014], [1.58, 5.502, 12.492], [0.962, 0.732, 5.134], [5.156, 9.218, 12.089], [4.115, 0.403, 10.379], [4.332, 8.01, 12.776], [9.45, 2.54, 5.382], [2.49, 1.681, 6.871], [6.405, 3.916, 17.988], [7.912, 9.303, 5.659], [9.119, 5.32, 15.121], [6.287, 9.384, 9.772], [9.066, 6.73, 6.373], [7.871, 5.041, 10.902], [4.341, 6.862, 6.669], [4.889, 5.607, 5.764], [5.507, 10.243, 10.926], [9.337, 5.275, 5.691], [9.729, 3.685, 8.922], [5.38, 7.167, 13.648], [0.046, 7.358, 6.703], [2.651, 5.128, 10.181], [9.204, 4.701, 10.057], [7.828, 9.237, 7.293], [9.331, 9.364, 22.38], [1.28, 5.592, 19.508], [1.4, 2.561, 19.418], [10.444, 0.614, 22.1], [6.662, 7.614, 23.471], [5.511, 2.364, 23.91], [4.072, 2.362, 22.391], [2.703, 9.356, 23.853], [6.513, 9.379, 19.855], [0.259, 5.865, 23.916], [8.952, 0.481, 18.271], [5.512, 5.868, 23.91], [9.077, 2.216, 20.211], [7.931, 10.439, 15.236], [6.663, 4.115, 23.476], [2.702, 5.859, 23.864], [3.84, 9.337, 20.273], [10.444, 4.113, 22.104], [9.328, 2.365, 22.383], [2.433, 7.611, 19.735], [2.666, 0.613, 21.905], [5.191, 4.112, 22.094], [2.702, 2.355, 23.869], [3.69, 5.966, 20.256], [9.33, 5.865, 22.379], [9.055, 9.417, 20.295], [0.259, 2.362, 23.92], [6.519, 5.638, 20.0], [7.919, 4.294, 14.882], [1.288, 9.283, 20.106], [10.4, 9.804, 13.526], [2.402, 0.579, 19.738], [5.159, 5.475, 17.21], [3.308, 8.42, 18.084], [10.254, 9.309, 18.658], [5.193, 7.611, 22.085], [4.074, 5.86, 22.39], [2.669, 7.6, 21.904], [7.95, 2.368, 23.848], [7.328, 7.403, 19.868], [8.687, 7.593, 18.351], [9.331, 3.999, 18.434], [1.411, 7.61, 23.49], [1.409, 4.109, 23.496], [7.919, 4.114, 21.891], [9.025, 5.905, 20.234], [2.673, 4.184, 19.799], [7.919, 0.618, 21.891], [6.66, 0.615, 23.474], [6.358, 0.799, 17.965], [7.686, 0.594, 19.809], [7.95, 9.365, 23.841], [10.084, 5.947, 18.486], [1.66, 10.136, 15.347], [5.064, 2.399, 18.559], [2.666, 4.102, 21.912], [0.26, 9.362, 23.917], [4.076, 9.361, 22.382], [10.177, 1.893, 16.278], [1.411, 0.61, 23.492], [3.836, 2.395, 20.262], [10.447, 7.615, 22.096], [7.675, 4.033, 19.723], [5.511, 9.364, 23.904], [7.951, 5.868, 23.843], [0.888, 7.61, 18.171], [7.921, 7.612, 21.888], [5.733, 2.727, 13.374], [6.501, 2.326, 20.014], [5.189, 0.614, 22.089], [10.214, 2.108, 18.296], [5.035, 9.412, 18.45], [6.284, 5.249, 13.898], [10.264, 4.862, 14.05], [9.793, 9.023, 16.544], [2.382, 8.054, 16.093], [6.26, 0.683, 15.914], [7.619, 8.058, 16.34], [5.947, 7.463, 18.203], [8.182, 5.977, 12.166], [1.941, 10.272, 13.244], [1.304, 6.717, 14.668], [2.202, 3.992, 14.752], [3.2, 8.724, 13.723], [10.087, 10.108, 9.658], [3.522, 6.451, 16.489], [3.868, 2.976, 14.264], [3.854, 0.667, 18.36], [5.616, 9.342, 16.366], [10.102, 0.125, 15.413], [2.952, 1.478, 13.23], [0.979, 0.392, 18.265], [3.832, 4.035, 18.149], [9.705, 5.696, 16.544], [8.645, 6.864, 14.564], [9.995, 7.275, 12.843]]}, "structure_after_r2SCAN": {"cell_angstrom": [10.5, 10.5, 29.0], "elements": "O O O O O Si Si O Si Si Si O Si Si O O O Si O Si Si O O Si Si Si O O O O O Si O O O O O O O O Si O O O Si O O O O O O O O Si O O O Si Si O Si Si Si O Si O Si O O O O O Hf O O O Hf O Hf O O O O O O O Hf O O O Hf Hf O O O O Hf O O O O O O Hf Hf O Hf O Hf O O Hf O O Hf Hf O O Hf O Hf O Hf O Hf O Hf O O Hf O Hf O O Hf O O O O O O O Hf Hf Ce O O Ce Sn Ce O O Sn O O O O O Sn O O Sn O O O O O Ce", "tags": "101011000000111100101101001100010011001110100001010111001011010010110110211222221212112212212221212111111112222111222112211211122212121221211211111111111111111111111111", "positions_angstrom": [[1.518, 9.603, 11.236], [6.463, 9.793, 5.08], [6.244, 6.031, 16.022], [7.145, 3.904, 5.461], [3.868, 4.528, 12.618], [9.347, 0.803, 8.838], [5.062, 9.721, 5.918], [4.737, 3.018, 6.004], [2.286, 0.317, 5.998], [1.471, 7.931, 7.267], [6.609, 5.971, 8.353], [3.157, 4.156, 7.734], [0.958, 5.129, 13.732], [2.95, 5.46, 11.658], [1.282, 8.215, 8.878], [6.373, 0.894, 11.513], [5.326, 6.929, 7.979], [5.747, 4.28, 6.196], [4.049, 1.895, 15.758], [3.699, 2.698, 7.194], [0.529, 8.932, 10.134], [4.737, 2.804, 10.87], [3.79, 0.089, 5.362], [5.935, 2.423, 11.874], [8.681, 3.822, 6.029], [6.807, 9.943, 8.347], [10.14, 7.77, 10.879], [3.581, 6.949, 11.819], [4.597, 8.189, 5.808], [6.177, 4.528, 7.747], [0.676, 4.201, 8.373], [3.862, 1.898, 9.876], [8.748, 3.639, 7.649], [8.982, 10.395, 5.141], [4.504, 4.416, 15.202], [6.726, 5.733, 9.923], [1.889, 9.407, 6.709], [8.011, 6.479, 7.632], [9.789, 2.181, 9.564], [7.715, 0.743, 8.771], [2.181, 4.07, 9.032], [4.516, 2.015, 8.413], [7.046, 3.614, 11.622], [9.978, 0.842, 7.357], [9.97, 1.032, 5.741], [5.452, 10.163, 7.457], [8.366, 7.775, 5.318], [2.38, 2.586, 9.747], [2.732, 6.909, 7.014], [1.419, 5.295, 12.18], [0.962, 0.732, 5.134], [5.041, 9.163, 12.058], [4.063, 0.352, 10.327], [4.207, 8.035, 12.866], [9.45, 2.54, 5.382], [2.49, 1.681, 6.871], [5.706, 3.661, 17.568], [7.912, 9.303, 5.659], [8.866, 5.132, 14.896], [6.287, 9.363, 9.771], [9.066, 6.73, 6.373], [7.732, 4.944, 10.924], [4.341, 6.862, 6.669], [4.889, 5.607, 5.764], [5.44, 10.186, 10.905], [9.337, 5.275, 5.691], [9.72, 3.67, 8.933], [5.301, 7.365, 13.877], [0.046, 7.358, 6.703], [2.752, 5.168, 10.07], [9.088, 4.592, 10.111], [7.828, 9.237, 7.293], [8.427, 9.286, 21.976], [0.419, 5.542, 19.24], [0.556, 2.545, 18.951], [9.54, 0.536, 21.696], [5.759, 7.536, 23.067], [4.607, 2.286, 23.506], [3.168, 2.284, 21.986], [1.799, 9.277, 23.449], [5.67, 9.324, 19.54], [-0.645, 5.786, 23.512], [8.148, 0.421, 17.867], [4.608, 5.789, 23.506], [8.224, 2.165, 19.789], [7.217, 10.409, 14.859], [5.76, 4.036, 23.072], [1.798, 5.781, 23.46], [2.971, 9.309, 19.878], [9.541, 4.034, 21.7], [8.425, 2.286, 21.979], [1.577, 7.545, 19.381], [1.762, 0.534, 21.501], [4.288, 4.034, 21.69], [1.799, 2.276, 23.465], [2.864, 5.905, 19.848], [8.426, 5.786, 21.975], [8.175, 9.249, 19.846], [-0.644, 2.283, 23.516], [5.662, 5.606, 19.17], [7.636, 4.126, 14.731], [0.428, 9.231, 19.705], [9.829, 9.698, 13.2], [1.561, 0.525, 19.338], [4.644, 5.462, 17.211], [2.581, 8.269, 17.761], [9.449, 9.23, 18.228], [4.289, 7.532, 21.681], [3.17, 5.782, 21.986], [1.765, 7.522, 21.5], [7.046, 2.29, 23.444], [6.609, 7.411, 19.403], [7.957, 7.488, 17.86], [8.478, 3.945, 18.005], [0.508, 7.531, 23.085], [0.506, 4.031, 23.092], [7.015, 4.036, 21.487], [8.116, 5.815, 19.824], [1.844, 4.111, 19.412], [7.015, 0.54, 21.487], [5.756, 0.537, 23.07], [5.574, 0.68, 17.629], [6.852, 0.54, 19.408], [7.047, 9.287, 23.437], [9.331, 5.853, 18.094], [1.047, 10.096, 15.041], [4.229, 2.304, 18.14], [1.763, 4.024, 21.508], [-0.643, 9.284, 23.513], [3.172, 9.282, 21.978], [9.464, 1.841, 15.834], [0.508, 0.532, 23.088], [2.945, 2.306, 19.852], [9.543, 7.537, 21.691], [6.874, 3.923, 19.295], [4.608, 9.286, 23.499], [7.047, 5.79, 23.439], [0.133, 7.535, 17.788], [7.018, 7.534, 21.484], [5.448, 2.505, 13.429], [5.636, 2.239, 19.647], [4.286, 0.536, 21.684], [9.399, 2.057, 17.848], [4.238, 9.398, 18.12], [5.949, 5.128, 13.918], [9.862, 4.803, 13.628], [9.045, 8.971, 16.113], [1.837, 7.905, 15.79], [5.582, 0.704, 15.553], [6.735, 8.06, 15.854], [5.253, 7.581, 17.75], [7.914, 6.013, 12.104], [1.628, 10.25, 13.117], [0.823, 6.736, 14.156], [1.76, 4.021, 14.541], [2.962, 8.765, 13.649], [9.958, 10.038, 9.61], [3.129, 6.43, 16.112], [3.433, 3.004, 14.102], [3.014, 0.586, 17.96], [4.826, 9.382, 15.959], [9.45, 0.062, 15.039], [2.606, 1.46, 13.076], [0.16, 0.334, 17.853], [3.143, 4.043, 17.844], [9.756, 5.275, 16.212], [8.271, 6.677, 14.56], [9.481, 7.433, 12.786]]}, "run_times": ["melt and quench of 2 cells with the learned potential PET-MAD, 64 runs (168 atoms): 2,200 to 5,643 s each on 4 vCPUs (AMD EPYC, Intel Xeon).", "r²SCAN relaxation, 127 runs (168 atoms): 482 to 7,716 s each on 16 vCPUs (AMD EPYC, Intel Xeon).", "HSE06 single point, 4 runs (168 atoms): 494 to 1,278 s each on 16 vCPUs (AMD EPYC, Intel Xeon)."]}